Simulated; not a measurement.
{"formula": "CrF5", "space_group": "P2_1", "property": "Bader charges", "method": {"name": "r²SCAN+U+rVV10 (U = 1 eV on Cr), with Bader's analysis of the density", "program": "our DFT code", "known_error": "In our tests on over 100 crystals, our DFT code's and VASP's mean charges of an element differed by 0.01 e in the median, and by about 0.3 e at most, in perchlorates, where our DFT code's match a calculation with all the electrons."}, "notes": ["Sites are numbered by element in the order of the structure's list, and are given only where an element's atoms differ by 0.05 e or more.", "A Bader charge is not an oxidation state: in a salt it's usually smaller, and in an alloy it also counts how the atoms share the space.", "Our own script averages the atoms' charges, and gives any maximum of the density on a bond between two like atoms of a non-metal or metalloid to those atoms.", "The remaining notes are on the crystal's structure and ground state.", "In our tests on five chlorides and bromides, the gap in r²SCAN with a U was up to 1.5 eV too narrow. We have tested no fluoride, whose gap may be several eV too narrow.", "r²SCAN+U+rVV10 can choose the wrong magnetic order, or give one to a crystal that really has none."], "caution": "The crystal's structure or ground state is in some doubt; see the notes after the results.", "structure": {"cell": {"a": 5.223, "b": 8.673, "c": 6.75, "beta": 94.22}, "sites": [["Cr", "2a", 0.1818, 0, 0.0557], ["Cr", "2a", 0.2808, 0.4061, 0.5844], ["F", "2a", 0.1506, 0.1325, 0.2385], ["F", "2a", 0.2005, 0.8312, 0.932], ["F", "2a", 0.0213, 0.5873, 0.1196], ["F", "2a", 0.117, 0.405, 0.8346], ["F", "2a", 0.4357, 0.4069, 0.3699], ["F", "2a", 0.4491, 0.0832, 0.9714], ["F", "2a", 0.3912, 0.8907, 0.2601], ["F", "2a", 0.015, 0.9153, 0.5412], ["F", "2a", 0.2855, 0.2123, 0.615], ["F", "2a", 0.317, 0.5985, 0.628]], "relaxed_in": "r²SCAN+U+rVV10 (U = 1 eV on Cr)", "starting_structure": "a guess, made by putting other elements into another crystal's structure, and relaxing or resizing it with learned potentials"}, "values": {"mean_charges_e": {"Cr": 2.47, "F": -0.49}, "charges_of_unlike_sites_e": {"F1": -0.46, "F2": -0.43, "F3": -0.46, "F4": -0.65, "F5": -0.47, "F6": -0.47, "F7": -0.65, "F8": -0.47, "F9": -0.43, "F10": -0.45}, "mean_basin_volumes_Å3": {"Cr": 5.9, "F": 13.8}}, "ground_state": {"method": "r²SCAN+U+rVV10", "program": "our DFT code", "energy_above_hull_meV_per_atom": 0, "magnetic_order": "antiferromagnetic"}, "notes_on_the_results": {"notes": ["The remaining notes are on the crystal's structure and ground state.", "The crystal's relaxation moved far from the starting structure."]}, "run_times": {"this_property": ["Our DFT code, r²SCAN+U+rVV10 single point with Bader charges (48 atoms, 60 k-points, spin-polarised): 2.3 min on 16 vCPUs (AMD EPYC)."]}}